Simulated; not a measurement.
{"formula": "Ba8As3PBr4", "space_group": "R-3m", "property": "orbital make-up of the electronic states", "method": {"name": "r²SCAN+rVV10, with Löwdin's projections of the states", "program": "our DFT code", "known_error": "In our tests on 61 crystals, our DFT code and VASP agreed within 0.05 eV on a centre and 1 point on a share nine times in ten, but another choice of orbitals often changes a share by 10 to 60% of itself, and typically moves a centre by 0.1 eV, or by 0.3 for an early metal's d and 0.7 for a metal's p."}, "notes": ["Our DFT code projects the states on free atoms' orbitals, made orthogonal by Löwdin's method, and our own script averages over energy, so counts and shares are approximate.", "A shell's centre is the mean energy of the middle 80% of its filled states, over all its element's atoms, and its marks are the means around their 10% and 90% points. Its count includes its share of the bonds, so a formally empty shell has one too.", "Energies are from the valence-band top, and states are counted down to −17 eV. A shell may have gaps between its marks, so its centre is a mean and needn't be a level. Weight in a distant band can pull a mark far out, and the centre too.", "The shares of the highest filled and the lowest empty state are means over any states that are degenerate with them. Those within 0.3 eV can differ, since a flatter band nearby can outweigh that state.", "The rest of the states lies in shells that aren't named, such as most elements' outer s, or in no orbital, as between the atoms. Most metals' empty p shells aren't projected on, so their neighbours' counts and shares take in part of that weight.", "The empty d shell of Ba is projected on for the shares, and not for the counts.", "The d shell of Ba is wide enough to take in part of the neighbours' states, so its weight in the filled states can be too high.", "These states are calculated without spin–orbit coupling, which would split Ba 5p and Br 4p.", "The remaining notes are on the crystal's structure and ground state.", "The gap in r²SCAN+rVV10 is typically 20 to 30% too narrow, by our tests."], "structure": {"cell": {"a": 9.477, "c": 23.3}, "sites": [["Ba", "6c", 0, 0, 0.2401], ["Ba", "18h", 0.165, 0.835, 0.5729], ["As", "9d", 0.5, 0, 0.5], ["P", "3b", 0, 0, 0.5], ["Br", "3a", 0, 0, 0], ["Br", "9e", 0.5, 0, 0]], "relaxed_in": "r²SCAN+rVV10", "starting_structure": "a calculated one from the Alexandria database"}, "values": {"filled_shells": {"Ba 5p": {"electrons_per_atom": 6.0, "centre_eV": -12.87, "lower_mark_eV": -13.2, "upper_mark_eV": -12.6}, "As 4s": {"electrons_per_atom": 1.8, "centre_eV": -8.27, "lower_mark_eV": -9.6, "upper_mark_eV": -8.2}, "As 4p": {"electrons_per_atom": 5.0, "centre_eV": -0.34, "lower_mark_eV": -1.0, "upper_mark_eV": -0.1}, "P 3p": {"electrons_per_atom": 5.0, "centre_eV": -0.39, "lower_mark_eV": -0.9, "upper_mark_eV": -0.1}, "Br 4p": {"electrons_per_atom": 5.8, "centre_eV": -4.19, "lower_mark_eV": -4.4, "upper_mark_eV": -4.0}}, "shares_within_0.3_eV_of_the_valence_band_top_percent": {"As 4p": 54, "Ba 5d": 26, "P 3p": 15, "Br 4p": 1, "the rest": 4}, "shares_within_0.3_eV_of_the_conduction_band_bottom_percent": {"Ba 5d": 95, "As 4p": 1, "Br 4p": 1, "the rest": 3}, "shares_of_the_highest_filled_state_percent": {"As 4p": 63, "Ba 5d": 24, "P 3p": 8, "Br 4p": 2, "the rest": 3}, "shares_of_the_lowest_empty_state_percent": {"Ba 5d": 97, "the rest": 3}}, "ground_state": {"method": "r²SCAN+rVV10", "program": "our DFT code", "energy_above_hull_meV_per_atom": 1, "magnetic_order": "none"}, "notes_on_the_results": {"notes": ["The highest energy at which Ba 5p holds most of the states is −12.66 eV, and the next band begins 4.25 eV above that."]}, "run_times": {"this_property": ["Our DFT code, r²SCAN+rVV10 single point with density of states, 2 runs (16 atoms, 4×4×4 k-mesh, 7×7×7 k-mesh for the density of states): 19 to 42 s each on 16 vCPUs.", "Of these, the runs added for the analysis of the shells (methods run: r²SCAN+rVV10) used 11 vCPU-minutes.", "Of these, the runs added for the analysis of the band edges (methods run: r²SCAN+rVV10) used 5.1 vCPU-minutes.", "A calculation may also rest on runs that weren't added for it."]}}